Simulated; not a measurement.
{"formula": "K2W3O9(TeO3)", "space_group": "P2_1/c", "property": "orbital make-up of the electronic states", "method": {"name": "r²SCAN, with Löwdin's projections of the states", "program": "our DFT code", "known_error": "In our tests on 61 crystals, our DFT code and VASP agreed within 0.05 eV on a centre and 1 point on a share nine times in ten, but another choice of orbitals often changes a share by 10 to 60% of itself, and typically moves a centre by 0.1 eV, or by 0.3 for an early metal's d and 0.7 for a metal's p."}, "notes": ["Our DFT code projects the states on free atoms' orbitals, made orthogonal by Löwdin's method, and our own script averages over energy, so counts and shares are approximate.", "A shell's centre is the mean energy of the middle 80% of its filled states, over all its element's atoms, and its marks are the means around their 10% and 90% points. Its count includes its share of the bonds, so a formally empty shell has one too.", "What a shell has below the lowest energy that is counted, as in the 2s bands of N, O and F, is left out, so its count can be short.", "Energies are from the valence-band top, and states are counted down to −12 eV, or −17 for K 3p and Te 5s. A shell may have gaps between its marks, so its centre is a mean and needn't be a level. Weight in a distant band can pull a mark far out, and the centre too.", "The shares of the highest filled and the lowest empty state are means over any states that are degenerate with them. Those within 0.3 eV can differ, since a flatter band nearby can outweigh that state.", "The rest of the states lies in shells that aren't named, such as most elements' outer s, or in no orbital, as between the atoms. Most metals' empty p shells aren't projected on, so their neighbours' counts and shares take in part of that weight.", "These states are calculated without spin–orbit coupling, which would split Te 5p and W 5d.", "The remaining notes are on the crystal's structure and ground state.", "The gap in r²SCAN is typically 20 to 30% too narrow, by our tests.", "With spin–orbit coupling a gap in r²SCAN is usually too narrow, so it needn't be nearer the real one than the gap without."], "caution": "The crystal's structure or ground state is in some doubt; see the notes after the results.", "values": {"filled_shells": {"K 3p": {"electrons_per_atom": 6.0, "centre_eV": -11.38, "lower_mark_eV": -11.4, "upper_mark_eV": -11.3}, "W 5d": {"electrons_per_atom": 3.1, "centre_eV": -4.32, "lower_mark_eV": -6.2, "upper_mark_eV": -2.5}, "Te 5s": {"electrons_per_atom": 1.3, "centre_eV": -7.46, "lower_mark_eV": -9.3, "upper_mark_eV": -0.3}, "Te 5p": {"electrons_per_atom": 1.8, "centre_eV": -3.79, "lower_mark_eV": -5.4, "upper_mark_eV": -0.7}, "O 2p": {"electrons_per_atom": 4.9, "centre_eV": -2.54, "lower_mark_eV": -5.4, "upper_mark_eV": -0.7}}, "shares_within_0.3_eV_of_the_valence_band_top_percent": {"O 2p": 76, "Te 5s": 10, "Te 5p": 9, "W 5d": 2, "the rest": 4}, "shares_within_0.3_eV_of_the_conduction_band_bottom_percent": {"W 5d": 69, "O 2p": 26, "the rest": 4}, "shares_of_the_highest_filled_state_percent": {"O 2p": 78, "Te 5p": 9, "Te 5s": 8, "W 5d": 1, "the rest": 4}, "shares_of_the_lowest_empty_state_percent": {"W 5d": 72, "O 2p": 23, "the rest": 5}}, "structure": {"cell": {"a": 7.306, "b": 11.76, "c": 14.555, "beta": 119.47}, "sites": [["K", "4e", 0.1251, 0.0627, 0.3805], ["K", "4e", 0.1674, 0.0454, 0.9181], ["W", "4e", 0.1693, 0.2489, 0.6605], ["W", "4e", 0.2998, 0.7415, 0.3183], ["W", "4e", 0.35, 0.7021, 0.0778], ["Te", "4e", 0.448, 0.5066, 0.6986], ["O", "4e", 0.0377, 0.7325, 0.9755], ["O", "4e", 0.0492, 0.6882, 0.3036], ["O", "4e", 0.1631, 0.1161, 0.7147], ["O", "4e", 0.1944, 0.0794, 0.1329], ["O", "4e", 0.2296, 0.6158, 0.7854], ["O", "4e", 0.2544, 0.6951, 0.186], ["O", "4e", 0.3068, 0.5574, 0.0522], ["O", "4e", 0.3395, 0.6202, 0.5962], ["O", "4e", 0.3786, 0.1973, 0.3142], ["O", "4e", 0.3998, 0.2231, 0.6457], ["O", "4e", 0.4071, 0.7378, 0.9702], ["O", "4e", 0.4308, 0.5771, 0.3695]], "relaxed_in": "r²SCAN", "starting_structure": "a measured one from the Crystallography Open Database"}, "ground_state": {"method": "r²SCAN", "program": "our DFT code", "energy_above_hull_meV_per_atom": 0, "magnetic_order": "none"}, "notes_on_the_results": {"notes": ["The highest energy at which K 3p holds most of the states is −11.26 eV, and the next band begins 1.90 eV above that.", "The remaining notes are on the crystal's structure and ground state.", "The ground state's band edges weren't searched for again with spin–orbit coupling, so its gap with that may be too wide."]}, "run_times": {"this_property": ["Our DFT code, r²SCAN single point with density of states (72 atoms, 36 k-points, 200-point k-mesh for the density of states): 14 min on 16 vCPUs (Intel Xeon)."]}}